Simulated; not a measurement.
{"formula": "Mg3Cu8Ag", "space_group": "P3m1", "property": "plasma frequency and Fermi velocity", "method": {"name": "r²SCAN", "program": "The DFT code and BoltzTraP2 26.3.1", "known_error": "In our tests on 28 metals, its plasma frequencies missed the measured ones by 13% in the median and were mostly too high, most of all in the magnets Fe and FeSn, at 1.7 and 2.6 times the measured."}, "notes": ["BoltzTraP2 interpolated the bands from 8181 irreducible k-points. The sums over the Fermi surface are at 300 K, without spin–orbit coupling. The plasma frequency is Drude's, unscreened. All electrons are taken to have one mean free path λ, which isn't calculated. Correlations that make electrons heavier are left out."], "structure": {"cell": {"a": 4.911, "c": 7.957}, "sites": [["Mg", "1a", 0, 0, 0], ["Mg", "1a", 0, 0, 0.3826], ["Mg", "1b", "1/3", "2/3", 0.5182], ["Cu", "1c", "2/3", "1/3", 0.4449], ["Cu", "1c", "2/3", "1/3", 0.9465], ["Cu", "3d", 0.4974, 0.5026, 0.1969], ["Cu", "3d", 0.8354, 0.1646, 0.6949], ["Ag", "1b", "1/3", "2/3", 0.8873]], "relaxed_in": "r²SCAN", "starting_structure": "a calculated one from the Alexandria database"}, "values": {"plasma_frequency_eV": 6.27, "rms_fermi_velocity_1e5_m_per_s": 7.71, "resistivity_times_mean_free_path_1e-16_ohm_m2": 10.3, "lowest_plasma_frequency_eV": 6.01, "highest_plasma_frequency_eV": 6.74, "resistivity_times_mean_free_path_along_best_axis_1e-16_ohm_m2": 9.35, "resistivity_times_mean_free_path_along_worst_axis_1e-16_ohm_m2": 10.9}, "ground_state": {"method": "r²SCAN", "program": "dft", "energy_above_hull_meV_per_atom": 10, "magnetic_order": "none"}, "notes_on_the_results": {"notes": ["The plasma frequency is 6.01 eV in the ab plane and 6.74 along c, with a root mean square of 6.27. On their own k-mesh, these sums have 0.35 states per eV and atom at the Fermi level.", "The resistivity times λ is 10.9 × 10⁻¹⁶ Ω m² in the ab plane and 9.35 along c, with a harmonic mean of 10.3."]}, "run_times": {"this_property": ["r²SCAN single point with band energies (12 atoms, 320 k-points, bands at 54 k-points): 53 s on 4 vCPUs (Intel Xeon).", "r²SCAN single point with band energies, 24 runs (12 atoms, 320 k-points): from 29 s (bands at 320 k-points) to 3.1 min (bands at 743 k-points) on 16 vCPUs (Intel Xeon), summing to 35 min.", "BoltzTraP2, band interpolation and Boltzmann transport, 5 runs (12 atoms, 7 bands): from 12 s (54 irreducible k-points) to 50 s (2,555 irreducible k-points) on 4 vCPUs (Intel Xeon), summing to 1.9 min.", "BoltzTraP2, band interpolation and Boltzmann transport (12 atoms, 7 bands, 8,181 irreducible k-points): 4.6 min on 32 vCPUs (AMD EPYC).", "Together these used 12 vCPU-hours."]}}